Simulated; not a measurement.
{"formula": "Cr2F7", "space_group": "Imma", "property": "Bader charges", "method": {"name": "r²SCAN+U (U = 1 eV on Cr), with Bader's analysis of the density", "program": "our DFT code", "known_error": "In our tests on over 100 crystals, our DFT code's and VASP's mean charges of an element differed by 0.01 e in the median, and by about 0.3 e at most, in perchlorates, where our DFT code's match a calculation with all the electrons."}, "notes": ["Sites are numbered by element in the order of the structure's list, and are given only where an element's atoms differ by 0.05 e or more.", "A Bader charge is not an oxidation state: in a salt it's usually smaller, and in an alloy it also counts how the atoms share the space.", "Our own script averages the atoms' charges, and gives any maximum of the density on a bond between two like atoms of a non-metal or metalloid to those atoms.", "The remaining notes are on the crystal's structure and ground state.", "In our tests on five chlorides and bromides, the gap in r²SCAN with a U was up to 1.5 eV too narrow. We have tested no fluoride, whose gap may be several eV too narrow.", "r²SCAN+U can choose the wrong magnetic order, or give one to a crystal that really has none."], "caution": "The crystal's structure or ground state is in some doubt; see the notes after the results.", "structure": {"cell": {"a": 7.162, "b": 10.532, "c": 6.381}, "sites": [["Cr", "4a", 0, 0, 0], ["Cr", "4c", 0.25, 0.25, 0.25], ["F", "4e", 0, 0.25, 0.3508], ["F", "8h", 0, 0.0372, 0.7345], ["F", "16j", 0.1863, 0.1235, 0.047]], "relaxed_in": "r²SCAN+U (U = 1 eV on Cr)", "starting_structure": "a guess, made by putting other elements into another crystal's structure, and relaxing or resizing it with learned potentials"}, "values": {"mean_charges_e": {"Cr": 2.22, "F": -0.63}, "charges_of_unlike_sites_e": {"Cr1": 2.33, "Cr2": 2.11, "F1": -0.69, "F2": -0.54, "F3": -0.67}, "mean_basin_volumes_Å3": {"Cr": 7.0, "F": 14.1}}, "ground_state": {"method": "r²SCAN+U", "program": "our DFT code", "energy_above_hull_meV_per_atom": 26, "magnetic_order": "antiferromagnetic"}, "notes_on_the_results": {"notes": ["The basins leave out 6% of the cell, where the density is under 0.001 electrons per bohr³.", "The remaining notes are on the crystal's structure and ground state.", "Another structure of this formula, one built by analogy with a form of Mn₂F₇, in space group P2_1, lies 19 meV per atom below the crystal."]}, "run_times": {"this_property": ["Our DFT code, r²SCAN+U single point with Bader charges (36 atoms, 80 k-points, spin-polarised): 93 s on 16 vCPUs (AMD EPYC)."]}}